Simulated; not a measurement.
{"formula": "DyMg3", "space_group": "Fm-3m", "property": "Bader charges", "method": {"name": "r²SCAN, with Bader's analysis of the density", "program": "our DFT code", "known_error": "In our tests on ten compounds of lanthanides with 4f in the core, our DFT code's charge on the lanthanide was 0.03 to 0.08 e higher than VASP's, and no other element's differed by more."}, "notes": ["Sites are numbered by element in the order of the structure's list, and are given only where an element's atoms differ by 0.05 e or more.", "A Bader charge is not an oxidation state: in a salt it's usually smaller, and in an alloy it also counts how the atoms share the space.", "Our own script averages the atoms' charges, and gives any maximum of the density on a bond between two like atoms of a non-metal or metalloid to those atoms.", "Electrons between the atoms, as in an electride, count as an atom's unless the density has a maximum there.", "The remaining notes are on the crystal's structure and ground state.", "Dy is calculated as trivalent, with its 4f electrons held in the core, so their moment and levels are left out. Its PAW file is pslibrary's, regenerated with an added f projector that was set by agreement with VASP."], "caution": "The crystal's structure or ground state is in some doubt; see the notes after the results.", "values": {"mean_charges_e": {"Dy": 0.5, "Mg": -0.17}, "charges_of_unlike_sites_e": {"Mg1": 1.15, "Mg2": -0.83}, "mean_basin_volumes_Å3": {"Dy": 27.6, "Mg": 23.1}}, "structure": {"cell": {"a": 7.29}, "sites": [["Dy", "4a", 0, 0, 0], ["Mg", "4b", 0.5, 0.5, 0.5], ["Mg", "8c", 0.25, 0.25, 0.25]], "relaxed_in": "r²SCAN", "starting_structure": "a measured one from the Crystallography Open Database"}, "ground_state": {"method": "r²SCAN", "program": "our DFT code", "energy_above_hull_meV_per_atom": 0, "magnetic_order_without_4f_moments": "none"}, "notes_on_the_results": {"notes": ["The remaining notes are on the crystal's structure and ground state.", "Learned potentials relaxed some other structures of this formula and put them higher, and DFT didn't calculate them, so one may still be lower."]}, "run_times": {"this_property": ["Our DFT code, r²SCAN single point with Bader charges (4 atoms, 13×13×13 k-mesh): 9 s on 4 vCPUs (AMD EPYC)."]}}